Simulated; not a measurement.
{"formula": "Ba4O3", "space_group": "P-43m", "property": "point defect", "of": {"defect": "C on O's site"}, "method": {"name": "r²SCAN+rVV10 supercell at one k-point, searched from several starting structures in PBEsol, relaxed in VASP, given its energies by single points in our DFT code, corrected for its size, and set against HSE06's band edges", "program": "VASP 6.6.1 for the supercells' structures, with our DFT code for their energies, our DFT code for the band edges and the permittivity, and pydefect 0.10.1 for the correction", "known_error": "Twenty-four acceptors' levels were 0.26 eV from measured ones on average, and mostly too deep; formation energies were 0.5 eV off for Schottky and Frenkel pairs, nearly all in halides, and a like calculation of neutral oxygen vacancies was 0.8 eV off. All those tests but the oxygen vacancies' had VASP's energies for the supercells, and not our DFT code's. The cells weren't relaxed again in our DFT code, which would usually change the energies only slightly."}, "notes": ["Charges from +4 to −2 were calculated, in a supercell of 56 atoms whose images lie 12.1 Å apart. There, at one mean-value k-point, away from Γ, VASP relaxed 22 defect structures with PBEsol, and then, with r²SCAN+rVV10, the best at each charge that the defect held. A relaxation stops, often at its first step in the second functional, once it is predicted to gain under 4 meV more in the first or 8 meV in the second, and that gain is counted. One that runs out of steps may have up to 50 meV left. The size correction (after Kumagai and Oba) uses a static permittivity of 18.0, from our DFT code's perturbation theory with r²SCAN. That functional gives this crystal a direct gap of only 0.55 eV, so the permittivity is a rough one, from a coarse k-mesh that avoids the points of high symmetry."], "caution": "Some of these results are doubtful; see the notes after them.", "values": {"host_band_gap_eV": 0.45, "stable_charges": null, "transition_levels": [{"charges": "0/-1", "above_valence_band_eV": null, "below_conduction_band_eV": null}, {"charges": "-1/-2", "above_valence_band_eV": null, "below_conduction_band_eV": null}], "formation_energy_with_fermi_level_at_valence_band_top_eV": {"0": null, "-1": 2.34, "-2": 2.55}, "formation_energy_with_fermi_level_in_mid_gap_eV": 2.1, "growth_for_these_energies": {"favours_the_defect": "most", "chemical_potentials_from_elements_at_0_K_eV": {"C": -0.24, "O": -5.66}, "in_equilibrium_with": ["the phases into which the crystal would decompose, in its place", "elemental Ba", "solid BaO from the Materials Project", "solid Ba₂C₃ from our own calculations"]}, "unpaired_electrons": {"0": null, "-1": 1, "-2": 0}}, "structure": {"cell": {"a": 6.029}, "sites": [["Ba", "4e", 0.2673, 0.2673, 0.2673], ["O", "3c", 0, 0.5, 0.5]], "relaxed_in": "r²SCAN+rVV10", "starting_structure": "a calculated one from the Alexandria database"}, "ground_state": {"method": "r²SCAN+rVV10", "program": "our DFT code", "energy_above_hull_meV_per_atom": 123, "magnetic_order": "none"}, "notes_on_the_results": {"notes": ["Aligned by the mean electrostatic potential, HSE06's valence-band top lies 0.08 eV below r²SCAN+rVV10's, and its conduction-band bottom 0.03 eV above r²SCAN+rVV10's, whose gap is 0.35 eV with the supercell's settings. Unless it is said below, a deep level stays put while those edges move, so its depth changes by that edge's shift.", "The formation energies and levels are from single points in our DFT code with r²SCAN+rVV10, at the same k-point, on the structures that VASP relaxed: the perfect cell's and the defect's at charges of +2, 0, −1 and −2. The elements' energies are our DFT code's too, as the chemical potentials are. The structures, the spins, the orbitals that decide which states count and the relaxation that follows a capture are VASP's. So are r²SCAN's own gap and band edges above. Any other structure's energy is VASP's, plus the two codes' difference at the nearest of those charges.", "At a charge of 0 and −1 the hole has a wide orbital made of the band's own states, so that hole's energy is counted from the valence-band top, and moves with it from r²SCAN to HSE06.", "At a charge of −2, it has 4 Ba at 2.67 to 2.70 Å, where O had 4 Ba at 2.56 Å. At a charge of −1, with one unpaired electron and 64% of the atoms' spin on one C and four Ba, it has 4 Ba at 2.66 to 2.70 Å, where O had 4 Ba at 2.56 Å. At a charge of 0, with two unpaired electrons and 30% of the atoms' spin on one C and two Ba, it has 4 Ba at 2.69 Å, where O had 4 Ba at 2.56 Å.", "These energies put the crystal 123 meV per atom above its competing phases of other formulas, so it is taken as level with them, which narrows the chemical potentials' range or fixes them.", "The following capture's numbers are only for information, and aren't settled, since a carrier has a wide orbital, which so small a cell confines. At a charge of −1 the defect can capture an electron from the conduction-band bottom, which frees 0.25 eV. The atoms then move, by 1.8 amu^½ Å in mass-weighted distance, and give 0.08 eV to phonons, so the emission peaks at 0.17 eV. Of that relaxation, 0.03 eV is the correction for the cell's size, mostly for the ions' polarisation beyond it. The motion and its forces are only those within the cell. They relax too little within the cell for the phonons' energy to be told from noise, but by a classical estimate the band is 0.15 eV wide at half its height at 300 K. As it came, that energy is 32 meV, for a Huang–Rhys factor of 2.5, which is only for information. The two states' parabolas cross 0.09 eV up, which is the classical barrier to capture without light. Any error in HSE06's gap passes into these energies.", "O₂ is taken as no richer than at 1000 K and 1 bar, and all else is at 0 K. No growth is in equilibrium with so unstable a crystal. Its own atoms' chemical potentials are on average 0.12 eV higher than those that are used, and one element's may be many times that, which would shift the formation energies, but not the levels.", "The level (0/−1) is probably shallow, since nearly all of its depth is the correction for the cell's size. The charge −1 came out stable by no more than this method's error, so it may not be stable at all. Each charge's spin was chosen at a k-point that splits degenerate levels, and in PBEsol unless another came close there, so a higher one may be the true one. Only the nearest neighbours are listed, so longer bonds may be left out.", "With two or more holes, this defect may have a lower structure than the search found, since the atoms around it can then bond or move in more ways than were tried. So the values that this is likeliest to change aren't given, and the others are for the structures that were found.", "The remaining notes are on the crystal's structure and ground state.", "Another structure of this formula, one from Alexandria in space group R-3m, lies 79 meV per atom below the crystal.", "In r²SCAN+rVV10, a gap as narrow as this crystal's is often half the real one, or less."]}, "run_times": {"this_property": ["Our DFT code, r²SCAN single point, 2 runs (7 atoms): 7 s (54 k-points) and 9 s (256 k-points) on 4 vCPUs (AMD EPYC).", "Our DFT code, r²SCAN single point with band energies, 3 runs (7 atoms, 5×5×5 k-mesh): from 8 s (bands at 10 k-points) to 16 s (bands at 28 k-points) on 4 vCPUs (AMD EPYC), summing to 38 s.", "Our DFT code, HSE06 single point with band energies (7 atoms, 5×5×5 k-mesh, bands at 3 k-points): 62 s on 16 vCPUs (Intel Xeon).", "Our DFT code, r²SCAN single point with band energies (7 atoms, 5×5×5 k-mesh, bands at 4 k-points): 5 s on 4 vCPUs (Intel Xeon).", "Our DFT code, r²SCAN DFPT permittivity and Born charges with their ground state (7 atoms, 54 k-points): 60 s on 4 vCPUs (Intel Xeon).", "Our DFT code, r²SCAN DFPT Γ-point phonons with their ground state (7 atoms, 54 k-points): 5.2 min on 4 vCPUs (Intel Xeon).", "pydefect, finite-size charge corrections, 26 runs: 2 to 4 s each on 4 vCPUs, summing to 57 s.", "Our DFT code, r²SCAN+rVV10 single point, 5 runs (56 atoms, 1 k-point): from 28 s (charged cell) to 3.6 min (spin-polarised, charged cell) on 4 vCPUs (Intel Xeon), summing to 7.9 min.", "Our DFT code, r²SCAN+rVV10 single point with band energies (7 atoms, 5×5×5 k-mesh, bands at 4 k-points): 7 s on 4 vCPUs (Intel Xeon).", "Its runs, timed or not, include those on the perfect crystal, and any on an element, but not those behind its hull of competing phases."]}}